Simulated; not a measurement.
{"formula": "Rh2Pt8Ag", "space_group": "C2/m", "property": "Bader charges", "method": {"name": "r²SCAN, with Bader's analysis of the density", "program": "our DFT code", "known_error": "In our tests on over 100 crystals, our DFT code's and VASP's mean charges of an element differed by 0.01 e in the median, and by about 0.3 e at most, in perchlorates, where our DFT code's match a calculation with all the electrons."}, "notes": ["A Bader charge is not an oxidation state: in a salt it's usually smaller, and in an alloy it also counts how the atoms share the space.", "Our own script averages the atoms' charges, and gives any maximum of the density on a bond between two like atoms of a non-metal or metalloid to those atoms.", "Electrons between the atoms, as in an electride, count as an atom's unless the density has a maximum there.", "The values leave out spin–orbit coupling.", "The remaining notes are on the crystal's structure and ground state.", "The magnetic orders were compared without spin–orbit coupling, which is strong on Rh, and can change which is lowest.", "r²SCAN can give a metal moments that are too large, or that the real one lacks, and can choose the wrong order."], "values": {"mean_charges_e": {"Rh": 0.28, "Pt": -0.11, "Ag": 0.31}, "mean_basin_volumes_Å3": {"Rh": 13.4, "Pt": 15.9, "Ag": 13.4}}, "structure": {"cell": {"a": 14.231, "b": 3.909, "c": 6.228, "beta": 105.14}, "sites": [["Rh", "4i", 0.2731, 0, 0.3659], ["Pt", "4i", 0.0939, 0, 0.4572], ["Pt", "4i", 0.1838, 0, 0.9149], ["Pt", "4i", 0.3609, 0, 0.8091], ["Pt", "4i", 0.4517, 0, 0.276], ["Ag", "2a", 0, 0, 0]], "relaxed_in": "r²SCAN", "starting_structure": "a calculated one from the Alexandria database"}, "ground_state": {"method": "r²SCAN", "program": "our DFT code", "energy_above_hull_meV_per_atom": 33, "magnetic_order": "ferromagnetic"}, "run_times": {"this_property": ["Our DFT code, r²SCAN single point with Bader charges (11 atoms, 588 k-points, spin-polarised): 2.4 min on 16 vCPUs (Intel Xeon)."]}}